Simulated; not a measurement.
{"formula": "LiMg2RuH7", "space_group": "P6_3/mmc", "property": "point defect", "of": {"defect": "Tb on Li's site"}, "method": {"name": "r²SCAN supercell at one k-point, searched from several starting structures in PBEsol, corrected for its size, and set against HSE06's band edges, with the 4f electrons of Tb held in the core, as many as Tb³⁺ has", "program": "VASP 6.6.1, with our DFT code for the band edges and the permittivity, and pydefect 0.10.1 for the correction", "known_error": "This sort of defect wasn't checked systematically, but donors' levels deeper than 0.1 eV were 0.4 eV from measured ones on average, and anion vacancies' 0.6 eV; any level at which the 4f shell of Tb gains or loses an electron is missing, and so is any charge that needs one; formation energies were 0.5 eV off for Schottky and Frenkel pairs, nearly all in halides, and a like calculation of neutral oxygen vacancies was 0.8 eV off."}, "notes": ["Charges from +2 to −2 were calculated, in a supercell of 88 atoms whose images lie 9.4 Å apart. There, at one mean-value k-point, away from Γ, VASP relaxed 19 defect structures with PBEsol, and then, with r²SCAN, the best at each charge that the defect held. A relaxation stops, often at its first step in the second functional, once it is predicted to gain under 4 meV more in the first or 8 meV in the second, and that gain is counted. One that runs out of steps may have up to 50 meV left. The size correction (after Kumagai and Oba) uses a static permittivity of 6 to 22 by axis.", "Each charge's spin was chosen at a k-point that splits degenerate levels, and in PBEsol unless another came close there, so a higher one may be the true one. Only the nearest neighbours are listed, so longer bonds may be left out. In such a compound of Ru, HSE06's gap may be too wide as well as too narrow, and the levels' depths err with it. The edges' error also passes into the formation energies of charged states, and of those with a shallow or localised carrier.", "The remaining notes are on the crystal's structure and ground state.", "The gap in r²SCAN is typically 20 to 30% too narrow, by our tests."], "caution": "Some of these results are doubtful; see the notes after them.", "values": {"host_band_gap_eV": 4.54, "stable_charges": [2, 1, 0], "further_charges_may_be_stable": true, "transition_levels": [{"charges": "+2/+1", "above_valence_band_eV": 3.67, "below_conduction_band_eV": 0.88}, {"charges": "+1/0", "above_valence_band_eV": null, "below_conduction_band_eV": null}], "formation_energy_with_fermi_level_at_valence_band_top_eV": {"+2": -5.26, "+1": -1.59, "0": null}, "formation_energy_with_fermi_level_in_mid_gap_eV": -0.71, "growth_for_these_energies": {"chemical_potentials_from_elements_at_0_K_eV": {"Tb": -1.57, "Li": -0.5}, "in_equilibrium_with": ["solid LiH from the Materials Project", "solid TbH₃ from the Materials Project", "solid Mg₂RuH₄ from the Materials Project"]}, "unpaired_electrons_outside_4f_shells": {"+2": 0, "+1": 1, "0": 2}, "capture_of_a_carrier": {"charge_before": 1, "captures": "hole", "zero_phonon_line_eV": 3.66, "relaxation_energy_eV": 0.49, "mean_phonon_energy_meV": 103, "huang_rhys_factor": 4.7, "classical_barrier_to_nonradiative_capture_eV": 5.21, "emission_peak_if_radiative_eV": 3.18, "emission_width_at_300_K_eV": 0.54}}, "structure": {"cell": {"a": 4.676, "c": 10.605}, "sites": [["Li", "2b", 0, 0, 0.25], ["Mg", "4f", "1/3", "2/3", 0.0755], ["Ru", "2a", 0, 0, 0], ["H", "2c", "1/3", "2/3", 0.25], ["H", "12k", 0.1658, 0.3316, 0.5951]], "relaxed_in": "r²SCAN", "starting_structure": "a measured one, of the deuterated compound, from the Crystallography Open Database"}, "ground_state": {"method": "r²SCAN", "program": "our DFT code", "energy_above_hull_meV_per_atom": 0, "magnetic_order": "none"}, "notes_on_the_results": {"notes": ["Aligned by the mean electrostatic potential, HSE06's valence-band top lies 0.70 eV below r²SCAN's, and its conduction-band bottom 0.34 eV above r²SCAN's, whose gap is 3.51 eV with the supercell's settings. Unless it is said below, a deep level stays put while those edges move, so its depth changes by that edge's shift.", "At a charge of 0 the electron has a wide orbital made of the band's own states, so that electron's energy is counted from the conduction-band bottom, and moves with it from r²SCAN to HSE06. It isn't clear whether one of its orbitals shifts with a band edge from r²SCAN to HSE06, which leaves its donor level and its acceptor level unsettled.", "At a charge of +2, it has 9 H at 2.20 to 2.32 Å, where Li had 6 H at 2.12 Å. At a charge of +1, with one unpaired electron and 39% of the atoms' spin on one Tb, it has 9 H at 2.22 to 2.31 Å, where Li had 6 H at 2.12 Å. At a charge of 0, with two unpaired electrons and 58% of the atoms' spin on one Tb and two Ru, it has 9 H at 2.22 to 2.29 Å, where Li had 6 H at 2.12 Å.", "By these energies the crystal can't form from H₂ at 1000 K and 1 bar (−0.71 eV for H), so the growth that needs the least of that gas is taken, whether or not it is the best.", "At a charge of +1 the defect can capture a hole from the valence-band top, which frees 3.66 eV. The atoms then move, by 0.7 amu^½ Å in mass-weighted distance, and give 0.49 eV to phonons, so the emission peaks at 3.18 eV. Of that relaxation, 0.37 eV is the correction for the cell's size, mostly for the ions' polarisation beyond it. The motion and its forces are only those within the cell. By the forces that set off that motion, the phonons' mean energy is 103 meV, and so the Huang–Rhys factor is 4.7. That makes the band 0.53 eV wide at half its height in the cold, and 0.54 eV at 300 K. The two states' parabolas cross 5.2 eV up, which is the classical barrier to capture without light. Any error in HSE06's gap passes into these energies. Stiff modes rule the phonons' mean energy, so the Huang–Rhys factor is a lower bound. This isn't the light of a transition within Tb's own d or f shells, which wasn't calculated. The hole is taken from its band's edge, though by this method it first traps itself in this crystal, by 0.97 eV, which would lower the zero-phonon line by as much. In our tests in GaN, this method's emission peaks were 0.15 to 0.9 eV too low.", "The 4f electrons of Tb are held in the core, so any band edge, level or trapping that they would bring is left out. This method has missed carriers that trap themselves on low-spin Co in its oxides, so it may miss one on Ru here, and a level near a band edge may in truth be deeper.", "These numbers aren't settled, and are only for information. With the Fermi level at the valence-band top, the formation energy came out at 2.66 eV at a charge of 0. Counted from the valence-band top, the runs put the level (+1/0) at 4.25 eV.", "With the Fermi level at the valence-band top, the formation energy is 7.52 eV at a charge of −1 and 12.17 eV at −2. By these runs those charges are never stable, and in a larger cell the defect may not keep them.", "With the Fermi level less than 2.63 eV above the valence-band top its energy is below zero, so it would form until it had pushed the Fermi level back."]}, "run_times": {"this_property": ["Our DFT code, r²SCAN single point (22 atoms, 75 k-points): 7 s on 4 vCPUs (Intel Xeon).", "Our DFT code, HSE06 single point with band energies (22 atoms, 32 k-points, bands at 1 k-point): 15 s on 16 vCPUs (Intel Xeon).", "Our DFT code, r²SCAN single point with band energies (22 atoms, 108 k-points, bands at 4 k-points): 9 s on 4 vCPUs (Intel Xeon).", "Our DFT code, r²SCAN DFPT Γ-point phonons, permittivity and Born charges with their ground state (22 atoms, 75 k-points, further k-points of its own for the field's response): 27 s on 16 vCPUs (AMD EPYC).", "pydefect, finite-size charge corrections, 18 runs: 3 to 4 s each on 4 vCPUs (AMD EPYC), summing to 62 s.", "Its runs, timed or not, include those on the perfect crystal, and any on an element, but not those behind its hull of competing phases."]}}